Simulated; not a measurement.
{"formula": "Nb2O5", "space_group": "P-1", "property": "spin–orbit splittings at the band edges", "method": {"name": "r²SCAN with spin–orbit coupling", "program": "dft", "known_error": "In our tests on 11 semiconductors with no atom heavier than tellurium, r²SCAN's split-off energies were typically 5% under the measured ones (in Carrier and Wei, arXiv:cond-mat/0403409), while its gaps are usually too narrow, and its spin splittings have had only one test against measurement (Sakano et al., arXiv:1205.3005)."}, "notes": ["The bands, and so the gap, were made self-consistent with spin–orbit coupling, with no atom moved.", "The crystal has an inversion, which with time reversal keeps every level twofold, so no band's spins are split.", "Coordinates of k are in the reciprocal axes of the conventional cell.", "The remaining notes are on the crystal's structure and ground state.", "The gap in r²SCAN is typically 20 to 30% too narrow, by our tests."], "caution": "The crystal's structure or ground state is in some doubt; see the notes after the results.", "values": {"r²SCAN_gap_without_the_coupling_eV": 2.8, "r²SCAN_gap_with_the_coupling_eV": 2.8, "valence_top_at": "zone-boundary point k = (0, 0.5, 0.5)", "conduction_bottom_at": "zone-boundary point k = (0, 0.5, 0)", "valence_spin_splitting_meV": 0, "valence_spin_splitting_coefficient_α_eV_Å": 0, "conduction_spin_splitting_meV": 0, "conduction_spin_splitting_coefficient_α_eV_Å": 0}, "measured": ["Measured on Nb2O5 (phase not stated): band gap 3.4 eV (n-type).", "Measured on Nb2O5 (amorphous): band gap 3.4 eV."], "structure": {"cell": {"a": 7.657, "b": 11.3, "c": 11.412, "alpha": 88.01, "beta": 80.29, "gamma": 80.28}, "sites": [["Nb", "2i", 0.0787, 0.2078, 0.4395], ["Nb", "2i", 0.1426, 0.3186, 0.1158], ["Nb", "2i", 0.187, 0.4471, 0.8006], ["Nb", "2i", 0.1993, 0.8877, 0.3218], ["Nb", "2i", 0.2515, 0.9962, 0.9971], ["Nb", "2i", 0.2654, 0.4143, 0.5254], ["Nb", "2i", 0.3038, 0.1143, 0.6754], ["Nb", "2i", 0.3061, 0.5551, 0.2177], ["Nb", "2i", 0.3605, 0.672, 0.8936], ["Nb", "2i", 0.404, 0.791, 0.5643], ["O", "1a", 0, 0, 0], ["O", "1d", 0.5, 0, 0], ["O", "2i", 0.043, 0.3603, 0.5194], ["O", "2i", 0.0567, 0.1354, 0.6357], ["O", "2i", 0.0772, 0.5113, 0.1868], ["O", "2i", 0.0994, 0.2665, 0.2891], ["O", "2i", 0.1234, 0.6329, 0.8681], ["O", "2i", 0.1551, 0.0387, 0.3932], ["O", "2i", 0.1699, 0.3814, 0.9553], ["O", "2i", 0.1702, 0.8111, 0.5123], ["O", "2i", 0.1914, 0.1643, 0.0675], ["O", "2i", 0.2072, 0.5307, 0.6388], ["O", "2i", 0.2242, 0.9349, 0.1661], ["O", "2i", 0.2447, 0.3091, 0.7076], ["O", "2i", 0.2544, 0.7065, 0.2705], ["O", "2i", 0.2723, 0.0744, 0.8332], ["O", "2i", 0.2866, 0.4761, 0.3688], ["O", "2i", 0.3072, 0.834, 0.9343], ["O", "2i", 0.3273, 0.2068, 0.485], ["O", "2i", 0.3413, 0.609, 0.0431], ["O", "2i", 0.3676, 0.9644, 0.606], ["O", "2i", 0.3735, 0.3592, 0.1392], ["O", "2i", 0.3776, 0.7359, 0.7132], ["O", "2i", 0.4262, 0.492, 0.8108], ["O", "2i", 0.4458, 0.8583, 0.3605], ["O", "2i", 0.4821, 0.6384, 0.4833]], "relaxed_in": "r²SCAN", "starting_structure": "a calculated one from the Materials Project"}, "ground_state": {"method": "r²SCAN", "program": "dft", "energy_above_hull_meV_per_atom": 10, "magnetic_order": "none"}, "notes_on_the_results": {"notes": ["Without the coupling, neither edge is a threefold level that lies clear of the other bands, so no split-off energy is given.", "The remaining notes are on the crystal's structure and ground state.", "The crystal lies 10 meV per atom above another structure of this formula, a measured one (COD 1528678) in space group C2/c."]}, "run_times": {"this_property": ["r²SCAN+SOC single point with band energies (70 atoms, 12 k-points, with a search for the band edges over many further k-points): 98 s on 16 vCPUs (AMD EPYC)."]}}